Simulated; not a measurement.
{"series": "On HfF₄(-111), one Hf atom takes one C₂H₅ after another", "what_changes": "their number", "about": "These values are gathered from the members' own records, and the series may have further members that aren't given here. A pair of members is compared in the methods that have both. The methods disagree on it if two put it in opposite orders, each by more than any stated margin, and it's otherwise too close to tell if one is within that margin. Signs are counted likewise. A percentage is null where the mean size is within the margin. Agreement between methods doesn't show that they're right.", "quantities": [{"quantity": "the energy to take up the last ligand from its acid, in eV", "methods_and_checks": ["A model of a step in thermal atomic layer etching. Materials and reagents are varied systematically, so this pair needn't be a known or workable etch. Each value is the energy of its equation's right side less the left, so a large positive one is a very unfavourable step. What isn't in square brackets is a gas. Each gas is the one written molecule, though some would condense or form dimers, as those of Al and Ga do strongly. Plane-wave PAW DFT, with no zero-point terms. Learned potentials proposed the structures, r²SCAN+rVV10 converged them, and any other method is a single point on those. RPBE has no dispersion term, so can put a state that dispersion binds, as it does a large adsorbed molecule, far too high. This sort missed our check against the temperatures at which chlorosilanes and TiCl₄ begin to etch fluoride powders, which tests only an order. Over 17 cases, the energy of an atom's whole removal from one flat face in r²SCAN+rVV10 put 28 of 38 like pairs (74%) in the measured order, where the mark was 75% and chance gives 50%. Those cases rest on seven slabs, and no other ligand or sort of surface was tested. With two or more ligands on the atom, one search alone can miss a far lower form. "], "members": [{"member": "1", "note": "[surface] + C₂H₆ → [Hf with 1 C₂H₅] + HF. This slab ends otherwise than ZrF₄'s of the same face, with two terminal F on the site for one, so their difference isn't the element's.", "r²SCAN+rVV10": 2.36, "HSE06-D3(BJ)": 2.23, "rev-vdW-DF2": 2.35, "RPBE": 2.76, "ωB97M-V": 2.27}, {"member": "2", "note": "[Hf with 1 C₂H₅] + C₂H₆ → [Hf with 2 C₂H₅] + HF. With 2 C₂H₅, a form with a ligand on a neighbouring atom may lie lower. This slab ends otherwise than ZrF₄'s of the same face, with two terminal F on the site for one, so their difference isn't the element's.", "r²SCAN+rVV10": 2.45, "HSE06-D3(BJ)": 2.32, "rev-vdW-DF2": 2.4, "RPBE": 2.63, "ωB97M-V": 2.39}, {"member": "3", "note": "[Hf with 2 C₂H₅] + C₂H₆ → [Hf with 3 C₂H₅] + HF. With 2 C₂H₅, a form with a ligand on a neighbouring atom may lie lower. With 3 C₂H₅, a form with a ligand on a neighbouring atom may lie lower. This slab ends otherwise than ZrF₄'s of the same face, with two terminal F on the site for one, so their difference isn't the element's.", "r²SCAN+rVV10": 3.01, "HSE06-D3(BJ)": 2.83, "rev-vdW-DF2": 2.89, "RPBE": 3.12, "ωB97M-V": 3.0}, {"member": "4", "note": "[Hf with 3 C₂H₅] + C₂H₆ → [Hf with 4 C₂H₅] + HF. With 3 C₂H₅, a form with a ligand on a neighbouring atom may lie lower. With 4 C₂H₅, a form with a ligand on a neighbouring atom may lie lower. With 4 C₂H₅, a ligand is mainly bonded to a neighbouring Hf atom. This slab ends otherwise than ZrF₄'s of the same face, with two terminal F on the site for one, so their difference isn't the element's.", "r²SCAN+rVV10": 3.22, "HSE06-D3(BJ)": 3.12, "rev-vdW-DF2": 3.1, "RPBE": 3.51, "ωB97M-V": 3.16}], "agreement": {"margin": 0.03, "all methods but RPBE": {"on_each_member's_sign": {"agree": 4, "disagree": 0}, "on_each_pair's_order": {"agree": 6, "disagree": 0}}, "all methods": {"on_each_member's_sign": {"agree": 4, "disagree": 0}, "on_each_pair's_order": {"agree": 5, "disagree": 1}}, "HSE06-D3(BJ) against r²SCAN+rVV10": {"on_each_member's_sign": {"agree": 4, "disagree": 0}, "on_each_pair's_order": {"agree": 6, "disagree": 0}, "mean_difference": -0.135, "mean_absolute_difference_as_percent_of_the_mean_size": 4.9, "mean_absolute_difference_in_changes_between_members_as_percent_of_their_mean_size": 7.6}, "rev-vdW-DF2 against r²SCAN+rVV10": {"on_each_member's_sign": {"agree": 4, "disagree": 0}, "on_each_pair's_order": {"agree": 6, "disagree": 0}, "mean_difference": -0.075, "mean_absolute_difference_as_percent_of_the_mean_size": 2.7, "mean_absolute_difference_in_changes_between_members_as_percent_of_their_mean_size": 12.7}, "ωB97M-V against r²SCAN+rVV10": {"on_each_member's_sign": {"agree": 4, "disagree": 0}, "on_each_pair's_order": {"agree": 6, "disagree": 0}, "mean_difference": -0.055, "mean_absolute_difference_as_percent_of_the_mean_size": 2.0, "mean_absolute_difference_in_changes_between_members_as_percent_of_their_mean_size": 7.6}, "RPBE against r²SCAN+rVV10": {"on_each_member's_sign": {"agree": 4, "disagree": 0}, "on_each_pair's_order": {"agree": 5, "disagree": 1}, "mean_difference": 0.245, "mean_absolute_difference_as_percent_of_the_mean_size": 8.9, "mean_absolute_difference_in_changes_between_members_as_percent_of_their_mean_size": 31.2}}}, {"quantity": "the energy for the atom to leave with its ligands, in eV", "methods_and_checks": ["A model of a step in thermal atomic layer etching. Materials and reagents are varied systematically, so this pair needn't be a known or workable etch. Each value is the energy of its equation's right side less the left, so a large positive one is a very unfavourable step. What isn't in square brackets is a gas. Each gas is the one written molecule, though some would condense or form dimers, as those of Al and Ga do strongly. Plane-wave PAW DFT, with no zero-point terms. Learned potentials proposed the structures, r²SCAN+rVV10 converged them, and any other method is a single point on those. RPBE has no dispersion term, so can put a state that dispersion binds, as it does a large adsorbed molecule, far too high. This sort missed our check against the temperatures at which chlorosilanes and TiCl₄ begin to etch fluoride powders, which tests only an order. Over 17 cases, the energy of an atom's whole removal from one flat face in r²SCAN+rVV10 put 28 of 38 like pairs (74%) in the measured order, where the mark was 75% and chance gives 50%. Those cases rest on seven slabs, and no other ligand or sort of surface was tested. With two or more ligands on the atom, one search alone can miss a far lower form. "], "members": [{"member": "1", "note": "[Hf with 1 C₂H₅] → [vacancy] + HfF₃(C₂H₅). This slab ends otherwise than ZrF₄'s of the same face, with two terminal F on the site for one, so their difference isn't the element's.", "r²SCAN+rVV10": 2.95, "HSE06-D3(BJ)": 2.8, "rev-vdW-DF2": 2.27, "RPBE": 0.71, "ωB97M-V": 2.98}, {"member": "2", "note": "[Hf with 2 C₂H₅] → [vacancy] + HfF₂(C₂H₅)₂. With 2 C₂H₅, a form with a ligand on a neighbouring atom may lie lower. This slab ends otherwise than ZrF₄'s of the same face, with two terminal F on the site for one, so their difference isn't the element's.", "r²SCAN+rVV10": 3.0, "HSE06-D3(BJ)": 2.87, "rev-vdW-DF2": 2.32, "RPBE": 0.59, "ωB97M-V": 3.04}, {"member": "3", "note": "[Hf with 3 C₂H₅] → [vacancy] + HfF(C₂H₅)₃. With 3 C₂H₅, a form with a ligand on a neighbouring atom may lie lower. This slab ends otherwise than ZrF₄'s of the same face, with two terminal F on the site for one, so their difference isn't the element's.", "r²SCAN+rVV10": 2.61, "HSE06-D3(BJ)": 2.55, "rev-vdW-DF2": 2.0, "RPBE": 0.12, "ωB97M-V": 2.61}, {"member": "4", "note": "[Hf with 4 C₂H₅] → [vacancy] + Hf(C₂H₅)₄. With 4 C₂H₅, a form with a ligand on a neighbouring atom may lie lower. With 4 C₂H₅, a ligand is mainly bonded to a neighbouring Hf atom. This slab ends otherwise than ZrF₄'s of the same face, with two terminal F on the site for one, so their difference isn't the element's.", "r²SCAN+rVV10": 2.07, "HSE06-D3(BJ)": 1.99, "rev-vdW-DF2": 1.51, "RPBE": -0.73, "ωB97M-V": 2.08}], "agreement": {"margin": 0.03, "all methods but RPBE": {"on_each_member's_sign": {"agree": 4, "disagree": 0}, "on_each_pair's_order": {"agree": 6, "disagree": 0}}, "all methods": {"on_each_member's_sign": {"agree": 3, "disagree": 1}, "on_each_pair's_order": {"agree": 5, "disagree": 1}}, "HSE06-D3(BJ) against r²SCAN+rVV10": {"on_each_member's_sign": {"agree": 4, "disagree": 0}, "on_each_pair's_order": {"agree": 6, "disagree": 0}, "mean_difference": -0.105, "mean_absolute_difference_as_percent_of_the_mean_size": 4.0, "mean_absolute_difference_in_changes_between_members_as_percent_of_their_mean_size": 10.2}, "rev-vdW-DF2 against r²SCAN+rVV10": {"on_each_member's_sign": {"agree": 4, "disagree": 0}, "on_each_pair's_order": {"agree": 6, "disagree": 0}, "mean_difference": -0.633, "mean_absolute_difference_as_percent_of_the_mean_size": 23.8, "mean_absolute_difference_in_changes_between_members_as_percent_of_their_mean_size": 13.7}, "ωB97M-V against r²SCAN+rVV10": {"on_each_member's_sign": {"agree": 4, "disagree": 0}, "on_each_pair's_order": {"agree": 6, "disagree": 0}, "mean_difference": 0.02, "mean_absolute_difference_as_percent_of_the_mean_size": 0.8, "mean_absolute_difference_in_changes_between_members_as_percent_of_their_mean_size": 4.5}, "RPBE against r²SCAN+rVV10": {"on_each_member's_sign": {"agree": 3, "disagree": 1}, "on_each_pair's_order": {"agree": 5, "disagree": 1}, "mean_difference": -2.48, "mean_absolute_difference_as_percent_of_the_mean_size": 93.5, "mean_absolute_difference_in_changes_between_members_as_percent_of_their_mean_size": 56.2}}}, {"quantity": "the energy of the whole removal from this site, in eV", "methods_and_checks": ["A model of a step in thermal atomic layer etching. Materials and reagents are varied systematically, so this pair needn't be a known or workable etch. Each value is the energy of its equation's right side less the left, so a large positive one is a very unfavourable step. What isn't in square brackets is a gas. Each gas is the one written molecule, though some would condense or form dimers, as those of Al and Ga do strongly. Plane-wave PAW DFT, with no zero-point terms. Learned potentials proposed the structures, r²SCAN+rVV10 converged them, and any other method is a single point on those. RPBE has no dispersion term, so can put a state that dispersion binds, as it does a large adsorbed molecule, far too high. This sort missed our check against the temperatures at which chlorosilanes and TiCl₄ begin to etch fluoride powders, which tests only an order. Over 17 cases, the energy of an atom's whole removal from one flat face in r²SCAN+rVV10 put 28 of 38 like pairs (74%) in the measured order, where the mark was 75% and chance gives 50%. Those cases rest on seven slabs, and no other ligand or sort of surface was tested. With two or more ligands on the atom, one search alone can miss a far lower form. "], "members": [{"member": "1", "note": "[surface] + C₂H₆ → [vacancy] + HfF₃(C₂H₅) + HF. This slab ends otherwise than ZrF₄'s of the same face, with two terminal F on the site for one, so their difference isn't the element's.", "r²SCAN+rVV10": 5.31, "HSE06-D3(BJ)": 5.03, "rev-vdW-DF2": 4.62, "RPBE": 3.47, "ωB97M-V": 5.25}, {"member": "2", "note": "[surface] + 2 C₂H₆ → [vacancy] + HfF₂(C₂H₅)₂ + 2 HF. This slab ends otherwise than ZrF₄'s of the same face, with two terminal F on the site for one, so their difference isn't the element's.", "r²SCAN+rVV10": 7.81, "HSE06-D3(BJ)": 7.42, "rev-vdW-DF2": 7.06, "RPBE": 5.99, "ωB97M-V": 7.69}, {"member": "3", "note": "[surface] + 3 C₂H₆ → [vacancy] + HfF(C₂H₅)₃ + 3 HF. This slab ends otherwise than ZrF₄'s of the same face, with two terminal F on the site for one, so their difference isn't the element's.", "r²SCAN+rVV10": 10.43, "HSE06-D3(BJ)": 9.93, "rev-vdW-DF2": 9.63, "RPBE": 8.64, "ωB97M-V": 10.27}, {"member": "4", "note": "[surface] + 4 C₂H₆ → [vacancy] + Hf(C₂H₅)₄ + 4 HF. This slab ends otherwise than ZrF₄'s of the same face, with two terminal F on the site for one, so their difference isn't the element's.", "r²SCAN+rVV10": 13.11, "HSE06-D3(BJ)": 12.48, "rev-vdW-DF2": 12.24, "RPBE": 11.3, "ωB97M-V": 12.9}], "agreement": {"margin": 0.03, "all methods but RPBE": {"on_each_member's_sign": {"agree": 4, "disagree": 0}, "on_each_pair's_order": {"agree": 6, "disagree": 0}}, "all methods": {"on_each_member's_sign": {"agree": 4, "disagree": 0}, "on_each_pair's_order": {"agree": 6, "disagree": 0}}, "HSE06-D3(BJ) against r²SCAN+rVV10": {"on_each_member's_sign": {"agree": 4, "disagree": 0}, "on_each_pair's_order": {"agree": 6, "disagree": 0}, "mean_difference": -0.45, "mean_absolute_difference_as_percent_of_the_mean_size": 4.9, "mean_absolute_difference_in_changes_between_members_as_percent_of_their_mean_size": 4.5}, "rev-vdW-DF2 against r²SCAN+rVV10": {"on_each_member's_sign": {"agree": 4, "disagree": 0}, "on_each_pair's_order": {"agree": 6, "disagree": 0}, "mean_difference": -0.777, "mean_absolute_difference_as_percent_of_the_mean_size": 8.5, "mean_absolute_difference_in_changes_between_members_as_percent_of_their_mean_size": 2.3}, "ωB97M-V against r²SCAN+rVV10": {"on_each_member's_sign": {"agree": 4, "disagree": 0}, "on_each_pair's_order": {"agree": 6, "disagree": 0}, "mean_difference": -0.137, "mean_absolute_difference_as_percent_of_the_mean_size": 1.5, "mean_absolute_difference_in_changes_between_members_as_percent_of_their_mean_size": 1.9}, "RPBE against r²SCAN+rVV10": {"on_each_member's_sign": {"agree": 4, "disagree": 0}, "on_each_pair's_order": {"agree": 6, "disagree": 0}, "mean_difference": -1.81, "mean_absolute_difference_as_percent_of_the_mean_size": 19.8, "mean_absolute_difference_in_changes_between_members_as_percent_of_their_mean_size": 0.6}}}, {"quantity": "the energy of the whole removal from the bulk crystal, in eV", "methods_and_checks": ["A model of a step in thermal atomic layer etching. Materials and reagents are varied systematically, so this pair needn't be a known or workable etch. Each value is the energy of its equation's right side less the left, so a large positive one is a very unfavourable step. What isn't in square brackets is a gas. Each gas is the one written molecule, though some would condense or form dimers, as those of Al and Ga do strongly. Plane-wave PAW DFT, with no zero-point terms. Learned potentials proposed the structures, r²SCAN+rVV10 converged them, and any other method is a single point on those. RPBE has no dispersion term, so can put a state that dispersion binds, as it does a large adsorbed molecule, far too high. This sort missed our check against the temperatures at which chlorosilanes and TiCl₄ begin to etch fluoride powders, which tests only an order. Over 17 cases, the energy of an atom's whole removal from one flat face in r²SCAN+rVV10 put 28 of 38 like pairs (74%) in the measured order, where the mark was 75% and chance gives 50%. Those cases rest on seven slabs, and no other ligand or sort of surface was tested. With two or more ligands on the atom, one search alone can miss a far lower form. "], "members": [{"member": "1", "note": "[Hf's share of the crystal] + C₂H₆ → HfF₃(C₂H₅) + HF.", "r²SCAN+rVV10": 5.07, "HSE06-D3(BJ)": 4.61, "rev-vdW-DF2": 4.25, "RPBE": 2.8, "ωB97M-V": 5.07}, {"member": "2", "note": "[Hf's share of the crystal] + 2 C₂H₆ → HfF₂(C₂H₅)₂ + 2 HF.", "r²SCAN+rVV10": 7.58, "HSE06-D3(BJ)": 7.0, "rev-vdW-DF2": 6.69, "RPBE": 5.31, "ωB97M-V": 7.52}, {"member": "3", "note": "[Hf's share of the crystal] + 3 C₂H₆ → HfF(C₂H₅)₃ + 3 HF.", "r²SCAN+rVV10": 10.2, "HSE06-D3(BJ)": 9.52, "rev-vdW-DF2": 9.26, "RPBE": 7.96, "ωB97M-V": 10.09}, {"member": "4", "note": "[Hf's share of the crystal] + 4 C₂H₆ → Hf(C₂H₅)₄ + 4 HF.", "r²SCAN+rVV10": 12.88, "HSE06-D3(BJ)": 12.06, "rev-vdW-DF2": 11.87, "RPBE": 10.63, "ωB97M-V": 12.72}], "agreement": {"margin": 0.03, "all methods but RPBE": {"on_each_member's_sign": {"agree": 4, "disagree": 0}, "on_each_pair's_order": {"agree": 6, "disagree": 0}}, "all methods": {"on_each_member's_sign": {"agree": 4, "disagree": 0}, "on_each_pair's_order": {"agree": 6, "disagree": 0}}, "HSE06-D3(BJ) against r²SCAN+rVV10": {"on_each_member's_sign": {"agree": 4, "disagree": 0}, "on_each_pair's_order": {"agree": 6, "disagree": 0}, "mean_difference": -0.635, "mean_absolute_difference_as_percent_of_the_mean_size": 7.1, "mean_absolute_difference_in_changes_between_members_as_percent_of_their_mean_size": 4.5}, "rev-vdW-DF2 against r²SCAN+rVV10": {"on_each_member's_sign": {"agree": 4, "disagree": 0}, "on_each_pair's_order": {"agree": 6, "disagree": 0}, "mean_difference": -0.915, "mean_absolute_difference_as_percent_of_the_mean_size": 10.2, "mean_absolute_difference_in_changes_between_members_as_percent_of_their_mean_size": 2.4}, "ωB97M-V against r²SCAN+rVV10": {"on_each_member's_sign": {"agree": 4, "disagree": 0}, "on_each_pair's_order": {"agree": 6, "disagree": 0}, "mean_difference": -0.0825, "mean_absolute_difference_as_percent_of_the_mean_size": 0.9, "mean_absolute_difference_in_changes_between_members_as_percent_of_their_mean_size": 2.0}, "RPBE against r²SCAN+rVV10": {"on_each_member's_sign": {"agree": 4, "disagree": 0}, "on_each_pair's_order": {"agree": 6, "disagree": 0}, "mean_difference": -2.26, "mean_absolute_difference_as_percent_of_the_mean_size": 25.3, "mean_absolute_difference_in_changes_between_members_as_percent_of_their_mean_size": 0.4}}}, {"quantity": "the energy to take up the last ligand from another reagent, in eV", "methods_and_checks": ["A model of a step in thermal atomic layer etching. Materials and reagents are varied systematically, so this pair needn't be a known or workable etch. Each value is the energy of its equation's right side less the left, so a large positive one is a very unfavourable step. What isn't in square brackets is a gas. Each gas is the one written molecule, though some would condense or form dimers, as those of Al and Ga do strongly. Plane-wave PAW DFT, with no zero-point terms. Learned potentials proposed the structures, r²SCAN+rVV10 converged them, and any other method is a single point on those. RPBE has no dispersion term, so can put a state that dispersion binds, as it does a large adsorbed molecule, far too high. This sort missed our check against the temperatures at which chlorosilanes and TiCl₄ begin to etch fluoride powders, which tests only an order. Over 17 cases, the energy of an atom's whole removal from one flat face in r²SCAN+rVV10 put 28 of 38 like pairs (74%) in the measured order, where the mark was 75% and chance gives 50%. Those cases rest on seven slabs, and no other ligand or sort of surface was tested. With two or more ligands on the atom, one search alone can miss a far lower form. "], "members": [{"member": "1", "note": "[surface] + Zn(C₂H₅)₂ → [Hf with 1 C₂H₅] + ZnF(C₂H₅). This slab ends otherwise than ZrF₄'s of the same face, with two terminal F on the site for one, so their difference isn't the element's.", "r²SCAN+rVV10": 1.04, "HSE06-D3(BJ)": 1.01, "rev-vdW-DF2": 1.08, "RPBE": 1.48, "ωB97M-V": 1.01}, {"member": "2", "note": "[Hf with 1 C₂H₅] + Zn(C₂H₅)₂ → [Hf with 2 C₂H₅] + ZnF(C₂H₅). With 2 C₂H₅, a form with a ligand on a neighbouring atom may lie lower. This slab ends otherwise than ZrF₄'s of the same face, with two terminal F on the site for one, so their difference isn't the element's.", "r²SCAN+rVV10": 1.14, "HSE06-D3(BJ)": 1.1, "rev-vdW-DF2": 1.13, "RPBE": 1.35, "ωB97M-V": 1.13}, {"member": "3", "note": "[Hf with 2 C₂H₅] + Zn(C₂H₅)₂ → [Hf with 3 C₂H₅] + ZnF(C₂H₅). With 2 C₂H₅, a form with a ligand on a neighbouring atom may lie lower. With 3 C₂H₅, a form with a ligand on a neighbouring atom may lie lower. This slab ends otherwise than ZrF₄'s of the same face, with two terminal F on the site for one, so their difference isn't the element's.", "r²SCAN+rVV10": 1.69, "HSE06-D3(BJ)": 1.61, "rev-vdW-DF2": 1.62, "RPBE": 1.84, "ωB97M-V": 1.74}, {"member": "4", "note": "[Hf with 3 C₂H₅] + Zn(C₂H₅)₂ → [Hf with 4 C₂H₅] + ZnF(C₂H₅). With 3 C₂H₅, a form with a ligand on a neighbouring atom may lie lower. With 4 C₂H₅, a form with a ligand on a neighbouring atom may lie lower. With 4 C₂H₅, a ligand is mainly bonded to a neighbouring Hf atom. This slab ends otherwise than ZrF₄'s of the same face, with two terminal F on the site for one, so their difference isn't the element's.", "r²SCAN+rVV10": 1.9, "HSE06-D3(BJ)": 1.9, "rev-vdW-DF2": 1.84, "RPBE": 2.23, "ωB97M-V": 1.89}], "agreement": {"margin": 0.03, "all methods but RPBE": {"on_each_member's_sign": {"agree": 4, "disagree": 0}, "on_each_pair's_order": {"agree": 6, "disagree": 0}}, "all methods": {"on_each_member's_sign": {"agree": 4, "disagree": 0}, "on_each_pair's_order": {"agree": 5, "disagree": 1}}, "HSE06-D3(BJ) against r²SCAN+rVV10": {"on_each_member's_sign": {"agree": 4, "disagree": 0}, "on_each_pair's_order": {"agree": 6, "disagree": 0}, "mean_difference": -0.0375, "mean_absolute_difference_as_percent_of_the_mean_size": 2.6, "mean_absolute_difference_in_changes_between_members_as_percent_of_their_mean_size": 8.0}, "rev-vdW-DF2 against r²SCAN+rVV10": {"on_each_member's_sign": {"agree": 4, "disagree": 0}, "on_each_pair's_order": {"agree": 6, "disagree": 0}, "mean_difference": -0.025, "mean_absolute_difference_as_percent_of_the_mean_size": 3.1, "mean_absolute_difference_in_changes_between_members_as_percent_of_their_mean_size": 12.1}, "ωB97M-V against r²SCAN+rVV10": {"on_each_member's_sign": {"agree": 4, "disagree": 0}, "on_each_pair's_order": {"agree": 6, "disagree": 0}, "mean_difference": 0.0, "mean_absolute_difference_as_percent_of_the_mean_size": 1.7, "mean_absolute_difference_in_changes_between_members_as_percent_of_their_mean_size": 7.7}, "RPBE against r²SCAN+rVV10": {"on_each_member's_sign": {"agree": 4, "disagree": 0}, "on_each_pair's_order": {"agree": 5, "disagree": 1}, "mean_difference": 0.283, "mean_absolute_difference_as_percent_of_the_mean_size": 19.6, "mean_absolute_difference_in_changes_between_members_as_percent_of_their_mean_size": 31.6}}}, {"quantity": "the energy of the whole removal from this site by that reagent, in eV", "methods_and_checks": ["A model of a step in thermal atomic layer etching. Materials and reagents are varied systematically, so this pair needn't be a known or workable etch. Each value is the energy of its equation's right side less the left, so a large positive one is a very unfavourable step. What isn't in square brackets is a gas. Each gas is the one written molecule, though some would condense or form dimers, as those of Al and Ga do strongly. Plane-wave PAW DFT, with no zero-point terms. Learned potentials proposed the structures, r²SCAN+rVV10 converged them, and any other method is a single point on those. RPBE has no dispersion term, so can put a state that dispersion binds, as it does a large adsorbed molecule, far too high. This sort missed our check against the temperatures at which chlorosilanes and TiCl₄ begin to etch fluoride powders, which tests only an order. Over 17 cases, the energy of an atom's whole removal from one flat face in r²SCAN+rVV10 put 28 of 38 like pairs (74%) in the measured order, where the mark was 75% and chance gives 50%. Those cases rest on seven slabs, and no other ligand or sort of surface was tested. With two or more ligands on the atom, one search alone can miss a far lower form. "], "members": [{"member": "1", "note": "[surface] + Zn(C₂H₅)₂ → [vacancy] + HfF₃(C₂H₅) + ZnF(C₂H₅). This slab ends otherwise than ZrF₄'s of the same face, with two terminal F on the site for one, so their difference isn't the element's.", "r²SCAN+rVV10": 3.99, "HSE06-D3(BJ)": 3.81, "rev-vdW-DF2": 3.35, "RPBE": 2.19, "ωB97M-V": 3.99}, {"member": "2", "note": "[surface] + 2 Zn(C₂H₅)₂ → [vacancy] + HfF₂(C₂H₅)₂ + 2 ZnF(C₂H₅). This slab ends otherwise than ZrF₄'s of the same face, with two terminal F on the site for one, so their difference isn't the element's.", "r²SCAN+rVV10": 5.18, "HSE06-D3(BJ)": 4.98, "rev-vdW-DF2": 4.53, "RPBE": 3.42, "ωB97M-V": 5.17}, {"member": "3", "note": "[surface] + 3 Zn(C₂H₅)₂ → [vacancy] + HfF(C₂H₅)₃ + 3 ZnF(C₂H₅). This slab ends otherwise than ZrF₄'s of the same face, with two terminal F on the site for one, so their difference isn't the element's.", "r²SCAN+rVV10": 6.47, "HSE06-D3(BJ)": 6.28, "rev-vdW-DF2": 5.83, "RPBE": 4.79, "ωB97M-V": 6.48}, {"member": "4", "note": "[surface] + 4 Zn(C₂H₅)₂ → [vacancy] + Hf(C₂H₅)₄ + 4 ZnF(C₂H₅). This slab ends otherwise than ZrF₄'s of the same face, with two terminal F on the site for one, so their difference isn't the element's.", "r²SCAN+rVV10": 7.84, "HSE06-D3(BJ)": 7.61, "rev-vdW-DF2": 7.17, "RPBE": 6.17, "ωB97M-V": 7.85}], "agreement": {"margin": 0.03, "all methods but RPBE": {"on_each_member's_sign": {"agree": 4, "disagree": 0}, "on_each_pair's_order": {"agree": 6, "disagree": 0}}, "all methods": {"on_each_member's_sign": {"agree": 4, "disagree": 0}, "on_each_pair's_order": {"agree": 6, "disagree": 0}}, "HSE06-D3(BJ) against r²SCAN+rVV10": {"on_each_member's_sign": {"agree": 4, "disagree": 0}, "on_each_pair's_order": {"agree": 6, "disagree": 0}, "mean_difference": -0.2, "mean_absolute_difference_as_percent_of_the_mean_size": 3.4, "mean_absolute_difference_in_changes_between_members_as_percent_of_their_mean_size": 1.2}, "rev-vdW-DF2 against r²SCAN+rVV10": {"on_each_member's_sign": {"agree": 4, "disagree": 0}, "on_each_pair's_order": {"agree": 6, "disagree": 0}, "mean_difference": -0.65, "mean_absolute_difference_as_percent_of_the_mean_size": 11.1, "mean_absolute_difference_in_changes_between_members_as_percent_of_their_mean_size": 0.8}, "ωB97M-V against r²SCAN+rVV10": {"on_each_member's_sign": {"agree": 4, "disagree": 0}, "on_each_pair's_order": {"agree": 6, "disagree": 0}, "mean_difference": 0.0025, "mean_absolute_difference_as_percent_of_the_mean_size": 0.1, "mean_absolute_difference_in_changes_between_members_as_percent_of_their_mean_size": 0.5}, "RPBE against r²SCAN+rVV10": {"on_each_member's_sign": {"agree": 4, "disagree": 0}, "on_each_pair's_order": {"agree": 6, "disagree": 0}, "mean_difference": -1.73, "mean_absolute_difference_as_percent_of_the_mean_size": 29.4, "mean_absolute_difference_in_changes_between_members_as_percent_of_their_mean_size": 3.7}}}]}